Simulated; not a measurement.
{"formula": "Sr3AgAu2", "space_group": "Cmmm", "property": "Bader charges", "method": {"name": "r²SCAN, with Bader's analysis of the density", "program": "our DFT code", "known_error": "In our tests on over 100 crystals, our DFT code's and VASP's mean charges of an element differed by 0.01 e in the median, and by about 0.3 e at most, in perchlorates, where our DFT code's match a calculation with all the electrons."}, "notes": ["A Bader charge is not an oxidation state: in a salt it's usually smaller, and in an alloy it also counts how the atoms share the space.", "Our own script averages the atoms' charges, and gives any maximum of the density on a bond between two like atoms of a non-metal or metalloid to those atoms.", "Electrons between the atoms, as in an electride, count as an atom's unless the density has a maximum there.", "The values leave out spin–orbit coupling."], "values": {"mean_charges_e": {"Sr": 1.33, "Ag": -1.11, "Au": -1.44}, "mean_basin_volumes_Å3": {"Sr": 20.1, "Ag": 34.6, "Au": 37.0}}, "structure": {"cell": {"a": 5.41, "b": 16.252, "c": 3.842}, "sites": [["Sr", "2a", 0, 0, 0], ["Sr", "4i", 0, 0.3291, 0], ["Ag", "2c", 0.5, 0, 0.5], ["Au", "4j", 0, 0.1621, 0.5]], "relaxed_in": "r²SCAN", "starting_structure": "a calculated one from the Alexandria database"}, "ground_state": {"method": "r²SCAN", "program": "our DFT code", "energy_above_hull_meV_per_atom": 61, "magnetic_order": "none"}, "run_times": {"this_property": ["Our DFT code, r²SCAN single point with Bader charges (6 atoms, 486 k-points): 18 s on 4 vCPUs (AMD EPYC)."]}}